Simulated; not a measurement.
{"formula": "B4C", "space_group": "R-3m", "property": "the cohesive energy", "method": {"name": "diffusion Monte Carlo on cohesion, starting from the crystal as relaxed in r²SCAN", "program": "QMCPACK 4.4.0; Quantum ESPRESSO 7.5", "as_run": ["QMCPACK calculated the energy by diffusion Monte Carlo, with the nodes of LDA's orbitals, for the structure that r²SCAN relaxed, and moved no atom."], "by_quantity": ["cohesive energy: diffusion Monte Carlo"], "in_general": "Fixed-node diffusion Monte Carlo on LDA's orbitals with ccECP pseudopotentials, extrapolated from two supercells and two time steps, without vibrations or spin–orbit coupling. In our tests this set-up missed twelve simple crystals' measurements without zero-point energy (Goldzak et al., 2022) by 0.05 eV per atom on average and 0.12 at most. r²SCAN's average was 0.06. This set-up missed some compounds of Ti or later groups' metals by up to 0.8. Quantum ESPRESSO gives the crystal's orbitals and size corrections, and QMCPACK its energy. The free atoms are QMCPACK's on PySCF's orbitals, or PySCF's alone for H, Li, Be, Na and Mg. Our own scripts extrapolate the energies.", "caveats": ["The error is that of the walks' statistics and of the extrapolation from two supercells to an endless crystal, with an allowance for the fixed nodes and the pseudopotentials. That allowance, 0.06 eV per atom, mostly cancels between two forms of one formula. But a run scatters by about 0.02, or about its statistical error where that is larger, and such scatter doesn't cancel.", "This is the ideal B₁₂(CCC) structure that was first published. Real boron carbide has mostly B₁₁C icosahedra and C–B–C chains, and a model of that is calculated apart."]}, "notes": ["QMCPACK calculated the energy by diffusion Monte Carlo, with the nodes of LDA's orbitals, for the structure that r²SCAN relaxed, and moved no atom.", "The error is that of the walks' statistics and of the extrapolation from two supercells to an endless crystal, with an allowance for the fixed nodes and the pseudopotentials. That allowance, 0.06 eV per atom, mostly cancels between two forms of one formula. But a run scatters by about 0.02, or about its statistical error where that is larger, and such scatter doesn't cancel. The statistical error is a chosen aim, which longer walks would lower."], "values": {"cohesive_energy_by_diffusion_Monte_Carlo_in_eV_per_atom": 6.39, "correction_by_diffusion_Monte_Carlo_to_the_cohesive_energy_in_eV_per_atom": -0.13}, "structure": {"cell": {"a": 5.632, "c": 12.076}, "sites": [["B", "18h", 0.1079, 0.8921, 0.3861], ["B", "18h", 0.166, 0.834, 0.1404], ["C", "3a", 0, 0, 0], ["C", "6c", 0, 0, 0.1098]], "relaxed_in": "r²SCAN", "starting_structure": "a calculated one from the Materials Project"}, "notes_on_the_results": {"notes": ["Cohesive energy by diffusion Monte Carlo: 6.39 ± 0.07 eV per atom, from free atoms with the same pseudopotentials, without zero-point motion.", "r²SCAN itself gives 6.52 eV per atom, so the correction by diffusion Monte Carlo is −0.13 ± 0.07.", "The walks were in supercells of 15 and 90 atoms at a time step of 0.025 Ha⁻¹, and in the smaller at 0.05 too. Their cohesive energies were first corrected in LDA, by −0.073 and −0.017 eV per atom for their k-points, and by −0.536 and −0.089 for their size, after Kwee, Zhang and Krakauer (2008). The extrapolation to an endless crystal then changes the larger's by +0.003, and that to no time step by +0.005. The walks' statistics alone give an error of 0.010."], "on_the_method": {"uncertainty_of_the_calculation": {"cohesive energy": "0.07 eV per atom"}}}, "run_times": {"this_calculation": ["Quantum ESPRESSO, LDA ground states without and with the KZK finite-size correction (15 atoms, 4×4×4 k-mesh, 240 Ry cutoff): 32 s on 16 vCPUs (Intel Xeon)."]}}